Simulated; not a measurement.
{"formula": "Cu3Ir3S8", "space_group": "R-3m", "property": "Mössbauer parameters", "of": {"nucleus": "193Ir"}, "method": {"name": "r²SCAN", "program": "dft", "known_error": "These runs use's own PAW data, which differ from the ground state's."}, "notes": ["Spin–orbit coupling is left out, which can move the gradients at and beside Ir. In our tests it moved some heavy elements' by next to nothing, and Bi's in Bi₂Se₃ by over half."], "structure": {"cell": {"a": 7.003, "c": 16.779}, "sites": [["Cu", "3a", 0, 0, 0], ["Cu", "6c", 0, 0, 0.3786], ["Ir", "9d", 0.5, 0, 0.5], ["S", "6c", 0, 0, 0.2404], ["S", "18h", 0.1551, 0.8449, 0.0878]], "relaxed_in": "r²SCAN", "starting_structure": "a calculated one from the Alexandria database"}, "values": {"sites": {"Ir": {"isomer_shift_mm_per_s": -0.34, "quadrupole_splitting_mm_per_s": -2.08, "Vzz_1e21_V_per_m2": -13.4, "asymmetry": 0.19, "Vzz_axis": "at right angles to c"}}}, "ground_state": {"method": "r²SCAN", "program": "dft", "energy_above_hull_meV_per_atom": 44, "magnetic_order": "none"}, "notes_on_the_results": {"notes": ["The parameters are for atoms at rest. Velocities are for the γ ray of 73 keV. The splitting has the sign of eQVzz, for the ground level's tabulated quadrupole moment Q of +751 mb (Stone, IAEA, INDC(NDS)-0833, 2021).", "By Löwdin's projections in the DFT code, Ir's d orbitals hold 7.77 electrons, and dxy + dx²−y² − (dxz + dyz)/2 − dz² is −0.11, with z along the axis of Vzz. These counts move charge from anions to cations, so they compare only between sites with like neighbours, and to about 0.03 electron. A positive imbalance makes Vzz more positive, but uneven p orbitals, which aren't counted, often outweigh it.", "The isomer shift is against Ir metal, from the density at the nucleus by a straight line that is fitted to the measured shifts of 7 sites. So few sites make the known error itself unsure, and five of them are complex ions, which we calculated in salts of our own choice."]}, "run_times": {"this_property": ["r²SCAN single point with electric field gradients (14 atoms, 9×9×9 k-mesh): 83 s on 4 vCPUs (Intel Xeon).", "r²SCAN single point with electric field gradients on a coarser k-mesh as a check (14 atoms, 7×7×7 k-mesh): 15 s on 4 vCPUs (Intel Xeon).", "r²SCAN single point (14 atoms, 7×7×7 k-mesh): 32 s on 4 vCPUs (AMD EPYC).", "Together these used 8.7 vCPU-minutes."]}}